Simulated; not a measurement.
{"formula": "NiPt5", "space_group": "Cmmm", "property": "magnetic ground state among collinear orders", "method": {"name": "r²SCAN", "program": "dft", "known_error": "On metals of V to Ni other than oxides and halides in our tests, it told rightly whether a magnet has a net moment or is an antiferromagnet in 82 of 96, made strong magnets' net moments 14% too large on average, and gave moments to 13 of 22 that have no magnetic order. Its competing phases and elements may have used one too. Put on one zero, their energies agreed within 0.13 meV per atom in nine of ten, but about one magnetic run in fifty ended in another state."}, "notes": ["The moments are spins alone, and a site's is that within a sphere whose radius is about 0.4 of its atom's shortest bond.", "A label such as Pt1 counts that element's sites, in the structure's order.", "The values with spin–orbit coupling rest on a further run, with no atom moved and the spins started along c. All the others leave it out.", "Moments that are too large can reverse the polarisation's sign, as they do in iron.", "In our tests r²SCAN made most magnetic metals' net moments too large, a few by over half. A weak moment can be several times too large, and even a large one may not be real."], "caution": "Some of these results are doubtful; see the notes after them.", "structure": {"cell": {"a": 3.875, "b": 11.663, "c": 3.906}, "sites": [["Ni", "2a", 0, 0, 0], ["Pt", "2c", 0.5, 0, 0.5], ["Pt", "4i", 0, 0.3403, 0], ["Pt", "4j", 0, 0.1653, 0.5]], "relaxed_in": "r²SCAN", "starting_structure": "a calculated one from the Alexandria database"}, "values": {"magnetic_order": "ferromagnetic", "kind_of_order_is_decided_in_this_method": false, "net_moment_μB_per_formula_unit": 2.16, "magnetisation_T": 0.29, "site_moments_μB": {"Ni": 1.23, "Pt1": 0.22, "Pt2": 0.2, "Pt3": 0.2}, "spin_polarisation_at_fermi_level_percent": -14, "with_spin_orbit": {"sizes_of_spin_moments_μB": {"Ni": 1.05, "Pt": 0.19}, "net_spin_moment_μB_per_formula_unit": 1.91}, "without_it_on_the_same_k_points": {"sizes_of_spin_moments_μB": {"Ni": 1.21, "Pt": 0.19}, "net_spin_moment_μB_per_formula_unit": 2.09}, "list_of_orders_from_another_structure_or_filling": [{"order": "spins opposed in all of the Ni–Ni pairs at 3.88 Å, all at 3.89 Å and half at 6.13 Å", "energy_meV_per_magnetic_atom": -51}, {"order": "spins opposed in all of the Ni–Ni pairs at 3.88 Å, none at 3.89 Å and half at 6.13 Å", "energy_meV_per_magnetic_atom": -35}, {"order": "parallel spins", "energy_meV_per_magnetic_atom": 0}, {"order": "spins opposed in all of the Ni–Ni pairs at 3.88 Å, half at 3.89 Å and half at 6.13 Å", "energy_meV_per_magnetic_atom": 2.7}]}, "ground_state": {"method": "r²SCAN", "program": "dft", "energy_above_hull_meV_per_atom": 0}, "notes_on_the_results": {"notes": ["Opposed spins lay about as low or lower in the rougher runs, and that order may not have been relaxed in the structure by which parallel spins then gained, so the kind of order isn't decided.", "By their coarse meshes of k-points, the list's energies can be several meV off.", "The polarisation is averaged over about 0.1 eV, and is negative since it favours the minority spin.", "This is the lowest state found from eight collinear starts. The list's distances and energies, per Ni, are from rougher runs with fewer k-points, on the structure to which parallel spins first relaxed. With the two compared states relaxed and with the full k-points, the best other state lies 6.3 meV per Ni higher. The list leaves out further states, from +4.8 up.", "Parallel spins gain 59 meV per Ni by a distortion that changes the crystal's symmetry, to which an opposed order led, and the comparison allows for that.", "A distortion to a lower symmetry strains the crystal by up to 0.3% and shifts atoms by up to 0.02 Å, which is averaged out in the structure that is given.", "The list is from before parallel spins gained 59 meV per Ni, so its differences hold much of that gain, and aren't couplings of the spins.", "Spin–orbit coupling takes the ground state's density of states at the Fermi level from 1.03 to 1.34 per eV per atom. So large a change may come from a sharp peak, and is then unreliable."]}}